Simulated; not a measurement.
{"formula": "CuPdCl6", "space_group": "C2/m", "property": "magnetic ground state among collinear orders", "method": {"name": "r²SCAN+U+rVV10 (U = 3 eV on Cu)", "program": "dft", "known_error": "It can choose the wrong order, or give one to a crystal that really has none, and on three antiferromagnets of divalent Cu in our tests, r²SCAN with a U made the strongest coupling 1.3 to 1.9 times the measured one. Its competing phases and elements may have used any of our builds. Put on one zero, their energies agreed within 0.13 meV per atom in nine of ten, but about one magnetic run in fifty ended in another state."}, "notes": ["The moments are spins alone, and a site's is that within a sphere whose radius is about 0.4 of its atom's shortest bond.", "A label such as Cl2 counts that element's sites, in the structure's order.", "In our tests on five chlorides and bromides, the gap in r²SCAN with a U was up to 1.5 eV too narrow.", "Where Cu is beyond divalent, the gap and the moments can be false: r²SCAN with a U gave both to LaCuO₃, whose films are paramagnetic metals (Wang et al., arXiv:2504.07369, 2025)."], "caution": "Some of these results are doubtful; see the notes after them.", "structure": {"cell": {"a": 6.12, "b": 10.059, "c": 6.117, "beta": 112.67}, "sites": [["Cu", "2a", 0, 0, 0], ["Pd", "2d", 0, 0.5, 0.5], ["Cl", "4i", 0.272, 0, 0.7289], ["Cl", "8j", 0.2455, 0.1563, 0.246]], "relaxed_in": "r²SCAN+U+rVV10 (U = 3 eV on Cu)", "starting_structure": "a calculated one from the Alexandria database"}, "values": {"magnetic_order": "antiferromagnetic", "kind_of_order_is_decided_in_this_method": true, "net_moment_μB_per_formula_unit": 0.0, "site_moments_μB": {"Cu": [0.57, -0.57], "Cl2": [0.09, -0.09]}, "list_of_orders": [{"order": "the ground state's order (spins opposed in half of the Cu–Cu pairs at 5.89 Å and half at 6.12 Å)", "energy_meV_per_magnetic_atom": -8.8}, {"order": "spins opposed in none of the Cu–Cu pairs at 5.89 Å and half at 6.12 Å", "energy_meV_per_magnetic_atom": -8.5}, {"order": "spins opposed in all of the Cu–Cu pairs at 5.89 Å and half at 6.12 Å", "energy_meV_per_magnetic_atom": -7.9}, {"order": "spins opposed in half of the Cu–Cu pairs at 5.89 Å and all at 6.12 Å", "energy_meV_per_magnetic_atom": -0.6}, {"order": "parallel spins", "energy_meV_per_magnetic_atom": 0}]}, "ground_state": {"method": "r²SCAN+U+rVV10", "program": "dft", "energy_above_hull_meV_per_atom": 24}, "notes_on_the_results": {"notes": ["By their coarse meshes of k-points, the list's energies can be several meV off.", "Spins are opposed in half of the Cu–Cu pairs at 5.89 Å and in half at 6.12 Å. The spins form alternating (110) layers, 4.9 Å apart.", "This is the lowest state found from 11 collinear starts. The list's distances and energies, per Cu, are from rougher runs with fewer k-points, on the structure relaxed from parallel spins. With the two compared states relaxed and with the full k-points, this state lies 8.8 meV per Cu below parallel spins. The list leaves out further states, from +0.3 up.", "The electrons with a U may settle in several states, and this is the lowest that a search found in this cell."]}}